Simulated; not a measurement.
{"formula": "Dy2O3", "space_group": "Ia-3", "property": "relaxed structure and ground state", "method": {"name": "LAK", "program": "VASP 6.6.1", "in_general": "The crystal is relaxed with density functional theory in VASP, a plane-wave PAW code, using LAK, a meta-GGA functional, with spin. DFT starts from a learned potential's guess (PET-MAD or PET-OMat) where that lies near the starting structure, and from the starting structure too where the guess goes far. A few collinear magnetic orders are tried wherever a moment survives, and the relaxation keeps the starting symmetry unless such an order lowers it. All this is at 0 K, for perfectly ordered crystals, without zero-point energy, spin–orbit coupling, a Hubbard U or long-range dispersion forces. VASP gives the energies, forces and stresses, and our own optimiser moves the atoms and the cell, with the stress corrected for the finite cutoff.", "caveats": ["Holding 4f in the core can leave false steps in formation energy against La and Lu, which keep it in the valence. We haven't measured them in LAK. A frozen 4f shell overstates the lanthanides' contraction. In our r²SCAN tests against measured cells, insulators' volumes were typically 2% too large with Pr or Nd and 1 to 2% too small with Dy to Tm, against 0.5% too large with Y, La or Lu.", "Our PAW files hold the 4f electrons of Dy in the core, as those of a trivalent ion, so its 4f moments and levels are left out unless a method treats that shell by name."]}, "notes": ["Dy is calculated as trivalent, with its 4f electrons held in the core, so their moment and levels are left out.", "Holding 4f in the core can leave false steps in formation energy against La and Lu, which keep it in the valence. We haven't measured them in LAK. A frozen 4f shell overstates the lanthanides' contraction. In our r²SCAN tests against measured cells, insulators' volumes were typically 2% too large with Pr or Nd and 1 to 2% too small with Dy to Tm, against 0.5% too large with Y, La or Lu."], "values": {"volume_Å3_per_atom": 15.25, "density_g_per_cm3": 8.12, "formation_energy_eV_per_atom": -3.875, "band_gap_eV": 4.44, "least_direct_gap_eV": 4.47, "magnetic_order_without_4f_moments": "none"}, "structure": {"cell": {"a": 10.686}, "sites": [["Dy", "8a", 0, 0, 0], ["Dy", "24d", 0.2811, 0, 0.25], ["O", "48e", 0.0987, 0.1416, 0.6291]], "relaxed_in": "LAK", "starting_structure": "a calculated one from the Materials Project", "before_relaxation": {"space_group": "Ia-3", "cell": {"a": 10.665}, "sites": [["Dy", "8a", 0, 0, 0], ["Dy", "24d", 0.2821, 0, 0.25], ["O", "48e", 0.0989, 0.1411, 0.6293]]}}, "notes_on_the_results": {"notes": ["Relaxed Dy₂O₃: space group Ia-3, 40 atoms in the primitive cell, 15.25 Å³ per atom, 8.12 g/cm³", "Neighbours: Dy1 has 6 O at 2.30 Å [DyO₆ octahedron, angles 80 to 100°]. Dy2 has 6 O (2 at 2.26, 2 at 2.28 and 2 at 2.37 Å). O has 4 Dy at 2.26 to 2.37 Å. The shortest Dy–Dy distance is 3.55 Å.", "Formation energy: −3.875 eV per atom, from hcp Dy (space group P6_3/mmc, with weak ferromagnetic 5d moments in LAK) and O₂ molecules.", "Magnetism: no moments survive from a start with parallel spins. Dy's 4f moment is left out, since its 4f electrons are held in the core.", "Band gap (LAK): 4.44 eV, indirect, from a point near k = (0.5, 0, 0) to Γ. At their nearest, the two edges' k-points lie 0.29 Å⁻¹ apart. The least direct gap is 4.47 eV, at Γ. Here k is in the reciprocal axes of the conventional cell."]}, "run_times": {"this_calculation": ["The learned potential PET-OMat, first guess at the structure, which DFT may not use (40 atoms): 10 s on 4 vCPUs (Intel Xeon).", "VASP, LAK single point, 2 runs (40 atoms): 16 min (32 k-points) and 18 min (2×2×2 k-mesh, spin-polarised, light settings) on 4 vCPUs (AMD EPYC).", "The learned potential PET-OMat, finite-difference Hessian to precondition DFT's relaxation (40 atoms): 8 s on 4 vCPUs (Intel Xeon).", "VASP, LAK relaxation (40 atoms, 2×2×2 k-mesh, 4 steps): 7.0 min on 16 vCPUs (Intel Xeon).", "VASP, LAK single point with band energies (40 atoms, 3×3×3 k-mesh, bands at 38 k-points): 13 min on 16 vCPUs (AMD EPYC).", "Together these used 7.6 vCPU-hours."]}}